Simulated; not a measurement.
{"material": "amorphous Ca₀.₈Si₀.₂O₁.₂ on GaN", "family": "amorphous insulators on GaN and silicon carbide", "design": {"channel": "GaN", "host": "Ca", "guest": "Si", "share": 0.2, "nitrogen": 0}, "what": "band alignment of amorphous Ca₀.₈Si₀.₂O₁.₂ on GaN(0001)", "method": "The line-up is the mean of 10 stacks in r²SCAN, and the insulator's edges are the median of 6 vibrating cells in dielectric-dependent PBE0. All were quenched with the learned potential PET-MAD. The channel's edges are HSE06's, with spin–orbit coupling. The code is our DFT code, but for the channel's lattice and spin–orbit shift and the permittivity, which are VASP's. The interfaces are abrupt, with no interlayer. A stack has a gap if r²SCAN gives it over 0.3 eV at its one k-point. The others are averaged in, and the barriers are unsound if they are the majority. VASP is version 6.6.1, in our patched build r9 for the channel, and our patched build r10 for the permittivity. Stacks and cells of the glass are tested by their structures, with limits of our own, and those that fail are left out of the means. A stack fails if no chain of bonds leads through its insulator, if it holds a molecule of N₂, or if it partly crystallised. A cell of the glass fails for either of the last two reasons, and also counts as partly crystallised if neighbouring cations' bond-order vectors q₆ overlap by over 0.5 on average. One with a bond between two anions is also run in r²SCAN on 2×2×2 k-points, and fails unless it has a gap of at least 0.5 eV there. Any that fail several tests are counted under only one. The method's own check against measurements was made without these tests. PET-MAD gives forces in two ways, as the gradient of its energy and by a quicker direct prediction, which needn't agree with it. The glass alone was quenched with the gradient. The stacks, and the glasses in the method's own check against measurements, were quenched with the direct forces. On average, the middles of the stacks' films are 80% as dense as the glass. The optical permittivity is from r²SCAN in VASP.", "check_against_measurements": {"summary": "Barriers for holes were compared with 18 photoemission values from three groups, mostly of simple oxides on GaN. A change of insulator within one group's values was 0.63 eV off, against 1.03 eV for predicting no change, but among the metal oxides alone it was hardly better than predicting no change. Barriers for electrons failed the same check (1.6 eV off, no better than no change), and oxynitrides, the interface's own dipole and the other properties are unchecked.", "properties": {"barrier for holes": {"bar": "missed, with an error in a change of 0.63 eV, where 0.5 was allowed and predicting no change gives 1.03", "least_change_taken_as_resolved": "0.65 eV"}}, "failed": {"barrier for electrons": "an error in a change of 1.63 eV, against a bar of 0.50 and 1.60 for predicting no change"}}, "known_limit": "Against 12 measured cases on GaN and SiC, ten of this method's conduction edges were within about 0.8 eV, as often high as low. MgO's was about 3 eV too low, and that of an oxide of Al and Ti 1.5 eV too high. So a change in the barrier for electrons between insulators was no better than predicting none.", "caveats": ["By our own rule, a cell is partly crystallised if its cations' strongest Bragg peak is over half a perfect crystal's. Glassy ones have 0.15 to 0.4 of it, and some lie between.", "The hybrid's gaps of these glasses can miss those of real films by about 2 eV either way. Silica's is 9.9 eV against a measured 8.9 (Afanas'ev and Stesmans, 2000), and MgO's barriers on GaN are 2.3 eV for holes and 0.1 for electrons, against a measured 1.2 and 2.8 (Supardan and colleagues, 2019)."], "percent_of_stacks_with_a_gap": 100.0, "channel_gap_ev": 3.154, "values": {"electron_barrier_ev": 2.025, "hole_barrier_ev": 0.752, "insulator_gap_ev": 5.932, "density_g_cm3": 2.894, "optical_permittivity": 2.987}, "standard_errors_of_sampling": {"electron_barrier_ev": 0.2, "hole_barrier_ev": 0.189, "insulator_gap_ev": 0.136, "density_g_cm3": 0.031, "optical_permittivity": 0.02}, "tests_of_the_structures": {"stacks": {"calculated": 10, "passed": 10}, "cells_of_the_glass": {"calculated": 6, "passed": 6}}, "definitions": "The barrier for holes is the channel's valence edge less the insulator's, and that for electrons is the insulator's conduction edge less the channel's. By our own rule, the glass's valence edge passes over one filled level for every 20 anions, which in oxides usually puts it 0.2 to 0.7 eV under the highest, and with nitrogen can put it further. Its conduction edge passes over up to as many empty levels that are spread over fewer than ten atoms.", "run_times": ["r²SCAN and HSE06 on the channel's crystal in our DFT code (4 atoms): 11 s on 16 vCPUs (Intel Xeon).", "melt and quench of the insulator on the channel with PET-MAD, 10 runs (298 atoms): 1,369 to 2,965 s each on 16 vCPUs (AMD EPYC).", "r²SCAN relaxation of the stack in our DFT code, 10 runs (388 atoms): 345 to 1,219 s each on 16 vCPUs (Intel Xeon).", "melt, quench and vibrations of the glass with PET-MAD, on its energy's gradient, 6 runs (110 atoms): 2,086 to 2,393 s each on 4 vCPUs (Intel Xeon).", "r²SCAN relaxation of the glass in our DFT code, 6 runs (110 atoms): 94 to 356 s each on 16 vCPUs (AMD EPYC, Intel Xeon).", "levels of the glass in our DFT code, once with HSE06 and twice with dielectric-dependent PBE0, 6 runs (110 atoms): 266 to 454 s each on 16 vCPUs (AMD EPYC, Intel Xeon)."]}